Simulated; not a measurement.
{"formula": "FrTbCdSe3", "space_group": "Cmcm", "property": "refractive index and optical absorption", "method": {"name": "r²SCAN+rVV10 by independent particles, moved to HSE06's gap, without excitons, local fields, phonons or spin–orbit coupling", "program": "our DFT code", "known_error": "We have no test with 4f electrons held in the core, and in our tests on 54 other crystals with direct gaps over 1.2 eV, it missed the refractive index measured below the gap by 3% on average."}, "notes": ["The 4f electrons of Tb are held in the core, so every transition from or to them is missing, and the real crystal can absorb light below these onsets.", "The onsets share the error of HSE06's gap. In our tests on six semiconductors with 4f electrons in the core, HSE06's gap was narrower than the measured one, mostly an edge of absorption, by 0.35 eV on average and by up to 0.6.", "The remaining notes are on the crystal's structure and ground state.", "Nearly all the compounds of Fr from which the hull is built are copies of like elements' compounds, so a missing competing phase is likelier than usual.", "Tb is calculated as trivalent, with its 4f electrons held in the core, so their moment and levels are left out. Its PAW file is pslibrary's, regenerated with an added f projector that was set by agreement with VASP.", "The gap in r²SCAN+rVV10 is usually too narrow, but the 4f levels that are left out, above all Pr's and Tb's, can really lie inside a wide gap, and make the real one narrower still.", "With spin–orbit coupling a gap in r²SCAN+rVV10 is usually too narrow, so it needn't be nearer the real one than the gap without.", "The ground state's values with spin–orbit coupling are our DFT code's without it, plus the changes that VASP finds in r²SCAN, since our DFT code can't add it with our PAW files that hold 4f electrons in the core."], "caution": "Some of these results are doubtful; see the notes after them.", "structure": {"cell": {"a": 4.26, "b": 16.155, "c": 11.113}, "sites": [["Fr", "4c", 0, 0.2573, 0.25], ["Tb", "4a", 0, 0, 0], ["Cd", "4c", 0, 0.5425, 0.25], ["Se", "4c", 0, 0.9424, 0.25], ["Se", "8f", 0, 0.3814, 0.5444]], "relaxed_in": "r²SCAN+rVV10", "starting_structure": "a guess, made by putting other elements into another crystal's structure, with its cell estimated from like compounds, by learned potentials and a fit to DFT's volumes"}, "values": {"refractive_index_at_long_wavelengths": 2.33, "electronic_permittivity": 5.42, "refractive_index_at_589_nm": 2.48, "refractive_index_at_589_nm_by_polarisation": {"along a": 2.51, "along b": 2.38, "along c": 2.54}, "birefringence_at_long_wavelengths": 0.117, "birefringence_at_589_nm": 0.152, "abbe_number": 11, "onset_of_direct_absorption_at_1_per_μm_eV": 3.06, "onset_above_band_gap_eV": 0.11, "onset_of_direct_absorption_at_10_per_μm_eV": 3.55, "direct_absorption_at_589_nm_per_μm": 0, "efficiency_of_an_ideal_solar_cell_0.5_μm_thick_by_direct_absorption_percent": 4.0}, "ground_state": {"method": "r²SCAN+rVV10", "program": "our DFT code", "energy_above_hull_meV_per_atom": 0, "magnetic_order_without_4f_moments": "none"}, "notes_on_the_results": {"notes": ["Every transition is moved up by 0.44 eV, which makes the least direct gap 2.95 eV, as in HSE06. That is also its band gap.", "The transition across r²SCAN+rVV10's least direct gap, at Γ, is allowed: its Kane energy 2|p|²/m is 1.67 eV, as a mean over polarisations (5.0 along a, 0.00 along b and 0.00 along c). Another strong transition lies only 0.09 eV higher, and isn't counted.", "The polarisations' onsets lie close together: their spread, from where one reaches 1 per μm to where all do, is 0.07 eV.", "Up to 10 eV, the mean ε₂, smoothed by 0.1 eV, has peaks of 8.6 at 4.5 eV and 8.0 at 5.2 eV.", "Sunlight (AM1.5G) offers 2.1 mA/cm² above the band gap of 2.95 eV, of which a film 500 nm thick on a mirror, with no reflection at its front, absorbs 1.6. With only the radiative loss of a perfect absorber with that gap, a film's efficiency would be 4.0%.", "Spin–orbit coupling, which is left out, narrows the least direct gap by an estimated 0.13 eV, and may move the onsets by as much.", "The remaining notes are on the crystal's structure and ground state.", "The ground state's band edges weren't searched for again with spin–orbit coupling, so its gap with that may be too wide."]}, "run_times": {"this_property": ["Our DFT code, HSE06 single point with band energies (12 atoms, 24 k-points, bands at 3 k-points): 3.2 min on 32 vCPUs (Intel Xeon).", "Our DFT code, r²SCAN+rVV10 single point with independent-particle optics, 2 runs (12 atoms, 81 k-points): 67 s (1 k-point for the optics, 38 empty bands) and 26 min (77 empty bands, k·p interpolation between the k-points) on 4 vCPUs (Intel Xeon).", "Together these used 3.5 vCPU-hours."]}}